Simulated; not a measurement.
{"formula": "Sr2Ga2SiO7", "space_group": "P2_1", "property": "piezoelectric response", "method": {"name": "r²SCAN, from the Berry phases and stresses of strained cells, the Born charges and the vibrations at Γ, at 0 K", "program": "dft", "known_error": "In our tests of r²SCAN on three crystals like wurtzite, d₃₃ was 2 to 20% from the measured one, and a soft crystal's coefficients, or those whose electrons' and atoms' parts largely cancel, can be much further off."}, "notes": ["The coefficients are the independent ones of one domain, in Voigt's notation, with x along a and y in the plane of a and b. e is for a held strain, and d for a free crystal. Both change sign in the inverted crystal.", "The remaining notes are on the crystal's structure and ground state.", "The gap in r²SCAN is typically 20 to 30% too narrow, by our tests."], "values": {"largest_longitudinal_e_C_per_m2": 0.14, "largest_longitudinal_d_pC_per_N": 1.6, "largest_shear_d_pC_per_N": 4.9, "size_of_hydrostatic_d_pC_per_N": 0.5, "largest_longitudinal_g_mV_m_per_N": 21.5, "largest_thickness_coupling_k2_percent": 0.2, "largest_shear_thickness_coupling_k2_percent": 0.8, "largest_clamped_film_e31f_C_per_m2": 0.23, "largest_harvesting_figure_GPa": 0.63, "e_C_per_m2": {"e14": -0.01, "e16": -0.02, "e21": -0.08, "e22": -0.06, "e23": 0.0, "e25": 0.12, "e34": 0.05, "e36": 0.19}, "d_pC_per_N": {"d14": -0.1, "d16": -0.6, "d21": -0.5, "d22": -0.4, "d23": 0.4, "d25": 3.0, "d34": 0.9, "d36": 4.8}, "elastic_constants_GPa": {"C11": 150, "C12": 59.5, "C13": 58.8, "C22": 179, "C23": 78.2, "C33": 176, "C44": 61.2, "C55": 40.4, "C66": 39.4, "C15": -0.1, "C25": 3.2, "C35": -2.6, "C46": -0.2}}, "structure": {"cell": {"a": 5.315, "b": 7.971, "c": 7.98, "beta": 90.33}, "sites": [["Sr", "2a", -0.0002, 0, 0.4043], ["Sr", "2a", 0.0168, 0.3218, 0.0779], ["Ga", "2a", 0.4714, 0.5239, 0.893], ["Ga", "2a", 0.4982, 0.6654, 0.2556], ["Si", "2a", 0.4515, 0.8078, 0.6088], ["O", "2a", 0.194, 0.0238, 0.1134], ["O", "2a", 0.2477, 0.3069, 0.3954], ["O", "2a", 0.2985, 0.3342, 0.8189], ["O", "2a", 0.3015, 0.5823, 0.087], ["O", "2a", 0.3097, 0.7487, 0.433], ["O", "2a", 0.3195, 0.9904, 0.6499], ["O", "2a", 0.3288, 0.6826, 0.7486]], "relaxed_in": "r²SCAN", "starting_structure": "a guess, made by putting other elements into another crystal's structure, and relaxing or resizing it with learned potentials"}, "ground_state": {"method": "r²SCAN", "program": "dft", "energy_above_hull_meV_per_atom": 0, "magnetic_order": "none"}, "notes_on_the_results": {"notes": ["The longitudinal e is largest in size along (x, y, z) = (−0.64, −0.64, 0.44), at +0.14 C/m². Of that, +0.07 comes from the electrons with the atoms held, and +0.07 from the atoms' shifts, to which the vibration at 115 cm⁻¹ (53% Sr, 30% Ga and 15% O, by kinetic energy) gives +0.05.", "A plate's most nearly longitudinal thickness vibration has a coupling k² of up to 0.2%, with the plate's normal along (x, y, z) = (−0.71, 0.59, 0.40). Along it, the static permittivity with the cell held is 8.1, and the stiffness against stretching is 153 GPa. A shear thickness vibration's k² is up to 0.8%, with the normal along (x, y, z) = (−0.12, 0.72, 0.69). Its motion is along (x, y, z) = (0.98, −0.08, 0.19), with an e of 0.16 C/m² in size and a stiffness at zero field of 40.1 GPa. The static permittivity along that normal is 9.2.", "In a film that its substrate holds in the plane, the transverse coefficient e₃₁,f, which is the charge on its faces for a stretch in the plane, is up to 0.23 C/m² in size, with the film's normal along (x, y, z) = (0.30, 0.40, 0.87). With that normal, e₃₁,f is −0.23 C/m² for a stretch along (x, y, z) = (0.73, −0.68, 0.07), against +0.01 for one across that. Of the −0.23, −0.09 comes from the electrons with the atoms held, and −0.14 from the atoms' shifts, to which the vibration at 90 cm⁻¹ (73% Sr and 18% O, by kinetic energy) gives −0.23. The harvesting figure e₃₁,f²/ε is up to 0.63 GPa, with the normal along (x, y, z) = (0.33, 0.41, 0.85), where the film's relative permittivity is 9.1.", "In size, the largest longitudinal d is 1.6 pC/N, along (x, y, z) = (−0.62, −0.62, 0.47). The largest voltage coefficient g of a plate with electrodes on its faces, which is d over the free crystal's permittivity, both along its normal, is 21.5 mV m/N, along (x, y, z) = (−0.67, 0.58, 0.46). The largest shear coefficient of any cut is 4.9 pC/N in size, with the field along (x, y, z) = (−0.15, 0.00, 0.99), and the shear in the plane normal to the field. The hydrostatic coefficient, which is the polarisation that an equal pressure on all sides gives, is 0.5 pC/N in size. For a field along the polar axis, in whichever sense gives the larger result, the least of the three principal strain coefficients is −1.5 pC/N."]}, "run_times": {"this_property": ["r²SCAN DFPT Γ-point phonons, permittivity and Born charges with their ground state (24 atoms, 24 k-points, further k-points of its own for the field's response): 2.2 min on 16 vCPUs (Intel Xeon).", "r²SCAN single point with Berry-phase polarisation, 9 runs (24 atoms, 80 k-points): 12 to 37 s each on 16 vCPUs, summing to 3.4 min.", "Together these used 90 vCPU-minutes."]}}